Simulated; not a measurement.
{"formula": "CaNiP2O7", "space_group": "P-1", "property": "magnetic ground state among collinear orders", "method": {"name": "r²SCAN+U (U = 2.4 eV on Ni)", "program": "dft", "known_error": "On oxides and halides with a U in our tests, it told rightly whether a magnet has a net moment or is an antiferromagnet in 158 of 184, missed measured ordered moments by 0.3 μB on average, and gave an order to 10 of 11 that really have none. Its competing phases and elements may have used one too. Put on one zero, their energies agreed within 0.13 meV per atom in nine of ten, but about one magnetic run in fifty ended in another state."}, "notes": ["The moments are spins alone, and a site's is that within a sphere whose radius is about 0.4 of its atom's shortest bond.", "A label such as O1 counts that element's sites, in the structure's order.", "In our tests on oxides of divalent Mn or Ni, the gap in r²SCAN with a U was mostly too narrow, by up to 1.8 eV."], "caution": "Some of these results are doubtful; see the notes after them.", "structure": {"cell": {"a": 6.498, "b": 6.474, "c": 6.453, "alpha": 80.73, "beta": 83.99, "gamma": 68.14}, "sites": [["Ca", "2i", 0.2562, 0.2799, 0.4102], ["Ni", "2i", 0.2179, 0.9071, 0.8596], ["P", "2i", 0.2396, 0.7896, 0.3663], ["P", "2i", 0.3409, 0.3603, 0.8889], ["O", "2i", 0.1259, 0.9612, 0.1814], ["O", "2i", 0.1092, 0.6504, 0.473], ["O", "2i", 0.1884, 0.596, 0.9135], ["O", "2i", 0.25, 0.2212, 0.783], ["O", "2i", 0.3156, 0.8988, 0.5229], ["O", "2i", 0.4522, 0.2296, 0.0914], ["O", "2i", 0.459, 0.6075, 0.2756]], "relaxed_in": "r²SCAN+U (U = 2.4 eV on Ni)", "starting_structure": "a calculated one from the Materials Project"}, "values": {"magnetic_order": "antiferromagnetic", "kind_of_order_is_decided_in_this_method": true, "net_moment_μB_per_formula_unit": 0.0, "site_moments_μB": {"Ni": [1.74, -1.74], "O1": [0.04, -0.04]}, "list_of_orders": [{"order": "the ground state's order (spins opposed in none of the Ni–Ni pairs at 3.14 Å, none at 4.85 Å, all at 5.33 Å and all at 5.42 Å)", "energy_meV_per_magnetic_atom": -2.8}, {"order": "spins opposed in none of the Ni–Ni pairs at 3.14 Å, all at 4.85 Å, all at 5.33 Å and all at 5.42 Å", "energy_meV_per_magnetic_atom": -2.4}, {"order": "spins opposed in none of the Ni–Ni pairs at 3.14 Å, none at 4.85 Å, all at 5.33 Å and none at 5.42 Å", "energy_meV_per_magnetic_atom": -1.9}, {"order": "spins opposed in none of the Ni–Ni pairs at 3.14 Å, all at 4.85 Å, all at 5.33 Å and none at 5.42 Å", "energy_meV_per_magnetic_atom": -1.5}, {"order": "spins opposed in all of the Ni–Ni pairs at 3.14 Å, none at 4.85 Å, all at 5.33 Å and all at 5.42 Å", "energy_meV_per_magnetic_atom": -1.5}, {"order": "parallel spins", "energy_meV_per_magnetic_atom": 0}]}, "ground_state": {"method": "r²SCAN+U", "program": "dft", "energy_above_hull_meV_per_atom": 6}, "notes_on_the_results": {"notes": ["By their coarse meshes of k-points, the list's energies can be several meV off.", "The crystal's relaxation moved far from the starting structure.", "Spins are parallel out to 4.85 Å, and opposed in all of the Ni–Ni pairs at 5.33 Å and in all at 5.42 Å. The spins form alternating (0 1 −1) layers, 4.1 Å apart.", "This is the lowest state found from 22 collinear starts. The list's distances and energies, per Ni, are from rougher runs with fewer k-points, on the structure relaxed from parallel spins. With the full k-points, and relaxed only where that promised a gain, this state lies 2.8 meV per Ni below parallel spins. Relaxing this order promised next to no gain, so its structure is the one to which the parallel start relaxed. The list leaves out further states, from −1.1 up."]}}